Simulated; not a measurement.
{"formula": "Sr2Rh4Sb3", "space_group": "Cmce", "property": "plasma frequency and Fermi velocity", "method": {"name": "r²SCAN", "program": "The DFT code and BoltzTraP2 26.3.1", "known_error": "In our tests on 28 metals, its plasma frequencies missed the measured ones by 13% in the median and were mostly too high, most of all in the magnets Fe and FeSn, at 1.7 and 2.6 times the measured."}, "notes": ["BoltzTraP2 interpolated the bands from 662 irreducible k-points. The sums over the Fermi surface are at 300 K, without spin–orbit coupling. The plasma frequency is Drude's, unscreened. All electrons are taken to have one mean free path λ, which isn't calculated. Correlations that make electrons heavier are left out."], "values": {"plasma_frequency_eV": 3.0, "rms_fermi_velocity_1e5_m_per_s": 3.39, "resistivity_times_mean_free_path_1e-16_ohm_m2": 20.5, "lowest_plasma_frequency_eV": 2.47, "highest_plasma_frequency_eV": 3.43, "resistivity_times_mean_free_path_along_best_axis_1e-16_ohm_m2": 15.6, "resistivity_times_mean_free_path_along_worst_axis_1e-16_ohm_m2": 29.0}, "structure": {"cell": {"a": 6.21, "b": 15.984, "c": 7.503}, "sites": [["Sr", "8f", 0, 0.1004, 0.4166], ["Rh", "8e", 0.25, 0.4266, 0.25], ["Rh", "8f", 0, 0.1764, 0.0137], ["Sb", "4a", 0, 0, 0], ["Sb", "8e", 0.25, 0.2631, 0.25]], "relaxed_in": "r²SCAN", "starting_structure": "a calculated one from the Alexandria database"}, "ground_state": {"method": "r²SCAN", "program": "dft", "energy_above_hull_meV_per_atom": 71, "magnetic_order": "none"}, "notes_on_the_results": {"notes": ["The plasma frequency is 3.43 eV along b, 3.01 along c and 2.47 along a, with a root mean square of 3.00. On their own k-mesh, these sums have 0.62 states per eV and atom at the Fermi level.", "The resistivity times λ is 15.6 × 10⁻¹⁶ Ω m² along b, 21.0 along c and 29.0 along a, with a harmonic mean of 20.5."]}, "run_times": {"this_property": ["r²SCAN single point with band energies, 7 runs (18 atoms, 120 k-points): from 25 s (bands at 50 k-points) to 2.8 min (bands at 320 k-points) on 16 vCPUs (Intel Xeon), summing to 11 min.", "BoltzTraP2, band interpolation and Boltzmann transport, 4 runs (18 atoms): from 2 s (6 bands, 50 irreducible k-points) to 4 s (7 bands, 662 irreducible k-points) on 4 vCPUs (Intel Xeon), summing to 11 s.", "Together these used 2.8 vCPU-hours."]}}